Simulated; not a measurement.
{"formula": "Ba2PtAu", "space_group": "Fm-3m", "property": "plasma frequency and Fermi velocity", "method": {"name": "r²SCAN", "program": "The DFT code and BoltzTraP2 26.3.1", "known_error": "In our tests on 28 metals, its plasma frequencies missed the measured ones by 13% in the median and were mostly too high, most of all in the magnets Fe and FeSn, at 1.7 and 2.6 times the measured."}, "notes": ["BoltzTraP2 interpolated the bands from 165 irreducible k-points. The sums over the Fermi surface are at 300 K, without spin–orbit coupling. The plasma frequency is Drude's, unscreened. All electrons are taken to have one mean free path λ, which isn't calculated. Correlations that make electrons heavier are left out."], "caution": "The crystal's structure or ground state is in some doubt; see the notes after the results.", "structure": {"cell": {"a": 7.795}, "sites": [["Ba", "8c", 0.25, 0.25, 0.25], ["Pt", "4a", 0, 0, 0], ["Au", "4b", 0.5, 0.5, 0.5]], "relaxed_in": "r²SCAN", "starting_structure": "a calculated one from the Alexandria database"}, "values": {"plasma_frequency_eV": 4.7, "rms_fermi_velocity_1e5_m_per_s": 7.35, "resistivity_times_mean_free_path_1e-16_ohm_m2": 17.1}, "ground_state": {"method": "r²SCAN", "program": "dft", "energy_above_hull_meV_per_atom": 43, "magnetic_order": "none"}, "notes_on_the_results": {"notes": ["On their own k-mesh, these sums have 0.46 states per eV and atom at the Fermi level.", "The remaining notes are on the crystal's structure and ground state.", "Another structure of this formula, one from the Materials Project in space group Pmc2_1, lies 34 meV per atom below the crystal."]}, "run_times": {"this_property": ["r²SCAN single point with band energies, 5 runs (4 atoms, 7×7×7 k-mesh): from 8 s (bands at 35 k-points) to 15 s (bands at 320 k-points) on 4 vCPUs (Intel Xeon), summing to 55 s.", "BoltzTraP2, band interpolation and Boltzmann transport, 3 runs (4 atoms, 3 bands): from 6 s (35 irreducible k-points) to 7 s (165 irreducible k-points) on 4 vCPUs (AMD EPYC), summing to 19 s.", "Together these used 4.9 vCPU-minutes."]}}